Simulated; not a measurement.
{"formula": "Ti4Ga5Al", "space_group": "P4/m", "property": "relaxed structure and formation energy", "method": {"name": "r²SCAN", "program": "dft", "known_error": "On alloys and other crystals with few anions or none in our tests, it missed measured formation enthalpies by 0.05 eV per atom and volumes by 1.5% on average. Its competing phases and elements may have used any of our builds. Put on one zero, their energies agreed within 0.13 meV per atom in nine of ten, but about one magnetic run in fifty ended in another state."}, "notes": ["A learned potential took the relaxation's first steps, and DFT finished it. No distortion of lower symmetry was looked for, except any that an order of spins or orbitals brings, so the crystal may be unstable against one.", "The hull is built from a list of measured and predicted phases of these elements, in the same method. Most of those were relaxed by a learned potential and then loosely by DFT, which in a few left the potential's cell as it was.", "In our tests the cohesive energies of 22 transition metals missed by 0.4 eV per atom on average, and a compound carries its elements' errors in proportion.", "The states at the Fermi level are averaged over about 0.1 eV.", "A label such as Ga1 counts that element's sites, in the structure's order.", "The formation energy is relative to ω-Ti (lower in r²SCAN than its usual form), α-Ga and fcc Al."], "structure": {"cell": {"a": 6.244, "c": 3.957}, "sites": [["Ti", "4j", 0.1223, 0.3025, 0], ["Ga", "1b", 0, 0, 0.5], ["Ga", "4k", 0.1872, 0.6022, 0.5], ["Al", "1c", 0.5, 0.5, 0]], "relaxed_in": "r²SCAN", "before_relaxation": {"source": "a calculated one from the Open Quantum Materials Database", "space_group": "P4/m", "cell": {"a": 6.283, "c": 3.97}, "sites": [["Ti", "4j", 0.1222, 0.3021, 0], ["Ga", "1b", 0, 0, 0.5], ["Ga", "4k", 0.1867, 0.6026, 0.5], ["Al", "1c", 0.5, 0.5, 0]]}}, "values": {"formation_energy_eV_per_atom": -0.497, "energy_above_hull_meV_per_atom": 8, "cohesive_energy_eV_per_atom": 4.15, "band_gap_eV": 0.0, "states_at_fermi_level_per_eV_per_atom": 0.55, "unenhanced_sommerfeld_coefficient_mJ_per_K2_per_mol_of_atoms": 1.29, "density_g_per_cm3": 6.1, "volume_Å3_per_atom": 15.43, "magnetic_order": "none", "dimensions_of_bonding": 3, "is_polar": false, "nearest_neighbours_Å": {"Ga–Ga": 2.66, "Ti–Al": 2.66}, "neighbours": {"Ti": "1 Al at 2.66 Å, 8 Ga at 2.72 to 2.84 Å and 3 Ti (2 at 2.88 and 1 at 2.90 Å) [cuboctahedron]", "Ga1": "4 Ga at 2.75 Å and 8 Ti at 2.84 Å [cuboctahedron]", "Ga2": "4 Ga (1 at 2.66, 1 at 2.75 and 2 at 2.91 Å), 6 Ti (2 at 2.72, 2 at 2.75 and 2 at 2.83 Å) and 2 Al at 2.85 Å [cuboctahedron]", "Al": "4 Ti at 2.66 Å and 8 Ga at 2.85 Å [cuboctahedron]"}, "shortest_distances_of_other_pairs_Å": {"Al–Al": 3.96}, "lowest_mixture_of_other_formulas": [{"formula": "Ti2Ga3", "space_group": "P4/m", "share_of_atoms": 0.75, "formation_energy_eV_per_atom": -0.507, "structure_is_from": "the Materials Project"}, {"formula": "TiAl2", "space_group": "I4_1/amd", "share_of_atoms": 0.15, "formation_energy_eV_per_atom": -0.471, "structure_is_from": "the Materials Project"}, {"formula": "TiGa", "space_group": "P4/mmm", "share_of_atoms": 0.1, "formation_energy_eV_per_atom": -0.527, "structure_is_from": "the Materials Project"}], "energy_above_that_mixture_meV_per_atom": 6}, "notes_on_the_results": {"notes": ["The crystal lies 8 meV per atom above another structure of this formula, one from OQMD in space group P4/m too but with its atoms arranged differently. That structure has a formation energy of −0.505 eV per atom and 15.6 Å³ per atom, and is listed with 10 atoms in its primitive cell. On its own mesh of k-points, that structure's gap is zero in r²SCAN.", "No lower state came from starting with parallel or opposed spins."]}, "run_times": {"relaxation_and_ground_state": ["The learned potential PET-MAD, first guess at the structure, which DFT may not use (10 atoms): 15 s on 4 vCPUs (AMD EPYC).", "r²SCAN single point, 6 runs (10 atoms): from 8 s (192 k-points, light settings) to 18 s (576 k-points) on 4 vCPUs (AMD EPYC), summing to 81 s.", "r²SCAN single point, 5 runs (spin-polarised, light settings): from 7 s (20 atoms, 96 k-points) to 10 s (10 atoms, 192 k-points) on 16 vCPUs (AMD EPYC), summing to 42 s.", "r²SCAN relaxation (10 atoms, 250 k-points, 5 steps): 6 s on 16 vCPUs (AMD EPYC).", "r²SCAN single point with band energies (10 atoms, 300 k-points, bands at 218 k-points): 6 s on 16 vCPUs (AMD EPYC).", "Together these used 21 vCPU-minutes."]}}